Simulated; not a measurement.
{"formula": "Y5CTe4", "space_group": "I4", "property": "relaxed structure and formation energy", "method": {"name": "r²SCAN+rVV10", "program": "dft", "known_error": "On compounds with a large volume per atom in our tests, it missed measured formation enthalpies by 0.06 eV per atom and volumes by 1.7% on average. Its competing phases and elements may have used any of our builds. Put on one zero, their energies agreed within 0.13 meV per atom in nine of ten, but about one magnetic run in fifty ended in another state."}, "notes": ["A learned potential took the relaxation's first steps, and DFT finished it. No distortion of lower symmetry was looked for, except any that an order of spins or orbitals brings, so the crystal may be unstable against one.", "The values with spin–orbit coupling rest on a further run, with no atom moved. All the others leave it out.", "The hull is built from a list of measured and predicted phases of these elements, in the same method. Most of those were relaxed by a learned potential and then loosely by DFT, which in a few left the potential's cell as it was.", "In our tests the cohesive energies of 22 transition metals missed by 0.4 eV per atom on average, and a compound carries its elements' errors in proportion.", "The states at the Fermi level are averaged over about 0.1 eV.", "A label such as Y1 counts that element's sites, in the structure's order.", "Our list of phases has no other structure of this formula, so none was compared."], "values": {"formation_energy_eV_per_atom": -1.364, "energy_above_hull_meV_per_atom": 40, "cohesive_energy_eV_per_atom": 5.31, "band_gap_eV": 0.0, "states_at_fermi_level_per_eV_per_atom": 0.6, "unenhanced_sommerfeld_coefficient_mJ_per_K2_per_mol_of_atoms": 1.42, "density_g_per_cm3": 6.03, "volume_Å3_per_atom": 26.63, "magnetic_order": "none", "formation_energy_with_spin_orbit_eV_per_atom": -1.357, "band_gap_with_spin_orbit_eV": 0.0, "states_at_fermi_level_with_spin_orbit_per_eV_per_atom": 0.61, "dimensions_of_bonding": 3, "is_polar": true, "nearest_neighbours_Å": {"Y–C": 2.47, "Y–Te": 3.04}, "neighbours": {"Y1": "2 C at 2.62 and 3.37 Å, 4 Te at 3.04 Å and 4 Y at 3.70 Å [YC₂Te₄ octahedron, uneven bonds, angles 86 to 94°]", "Y2": "1 C at 2.47 Å, 5 Te at 3.05 to 3.36 Å and 3 Y (2 at 3.49 and 1 at 3.70 Å) [YCTe₅ octahedron, uneven bonds, angles 76 to 104°]", "C": "6 Y (4 at 2.47, 1 at 2.62 and 1 at 3.37 Å)", "Te": "6 Y at 3.04 to 3.36 Å"}, "lowest_mixture_of_other_formulas": [{"formula": "Y6CTe5", "space_group": "C2/m", "share_of_atoms": 0.9, "formation_energy_eV_per_atom": -1.436, "structure_is_from": "Alexandria"}, {"formula": "Y2CTe", "space_group": "P6_3/mmc", "share_of_atoms": 0.1, "formation_energy_eV_per_atom": -1.118, "structure_is_from": "OQMD"}], "energy_above_that_mixture_meV_per_atom": 40}, "structure": {"cell": {"a": 9.431, "c": 5.989}, "sites": [["Y", "2a", 0, 0, 0], ["Y", "8c", 0.0901, 0.2454, 0.4601], ["C", "2a", 0, 0, 0.4366], ["Te", "8c", 0.0868, 0.3094, 0.9612]], "relaxed_in": "r²SCAN+rVV10", "before_relaxation": {"source": "a calculated one from the Alexandria database", "space_group": "I4", "cell": {"a": 9.5, "c": 6.011}, "sites": [["Y", "2a", 0, 0, 0], ["Y", "8c", 0.0907, 0.2435, 0.4572], ["C", "2a", 0, 0, 0.4324], ["Te", "8c", 0.0861, 0.3102, 0.9583]]}}, "notes_on_the_results": {"notes": ["Through its 2 C and 4 Te, Y1 shares edges with 12 Y, and corners with 6 Y (Y–C/Te–Y 164 to 180°). Through its 1 C and 5 Te, Y2 shares edges with 12 Y, and corners with 6 Y (Y–C/Te–Y 157 to 173°).", "The formation energy is relative to hcp Y (ferromagnetic in r²SCAN+rVV10, unlike the real metal; the moments lower that metal by about 40 meV per Y atom), graphite and trigonal Te.", "No lower state came from starting with parallel or opposed spins."]}, "run_times": {"relaxation_and_ground_state": ["The learned potential PET-MAD, first guess at the structure, which DFT may not use (10 atoms): 13 s on 4 vCPUs (AMD EPYC).", "r²SCAN+rVV10 single point, 3 runs (10 atoms): from 12 s (192 k-points, light settings) to 19 s (32 k-points, spin-polarised) on 4 vCPUs (AMD EPYC), summing to 45 s.", "r²SCAN+rVV10 single point, 9 runs: from 6 s (10 atoms, 160 k-points, spin-polarised, light settings) to 77 s (20 atoms, 96 k-points, spin-polarised, light settings) on 16 vCPUs (AMD EPYC), summing to 4.0 min.", "r²SCAN+rVV10 relaxation (10 atoms, 160 k-points, 7 steps): 16 s on 16 vCPUs (AMD EPYC).", "r²SCAN+rVV10 single point with band energies (10 atoms, 180 k-points, bands at 112 k-points): 17 s on 16 vCPUs (AMD EPYC).", "r²SCAN+rVV10 single point with density of states (10 atoms, 81 k-points, 648-point k-mesh for the density of states): 12 s on 16 vCPUs (AMD EPYC).", "r²SCAN+rVV10+SOC single point with density of states (10 atoms, 81 k-points, 648-point k-mesh for the density of states): 33 s on 16 vCPUs (AMD EPYC).", "Together these used 89 vCPU-minutes."]}}